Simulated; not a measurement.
{"formula": "Sr2MgAg2Zn", "space_group": "Ibam", "property": "Bader charges", "method": {"name": "r²SCAN, with Bader's analysis of the density", "program": "our DFT code", "known_error": "In our tests on over 100 crystals, our DFT code's and VASP's mean charges of an element differed by 0.01 e in the median, and by about 0.3 e at most, in perchlorates, where our DFT code's match a calculation with all the electrons."}, "notes": ["A Bader charge is not an oxidation state: in a salt it's usually smaller, and in an alloy it also counts how the atoms share the space.", "Our own script averages the atoms' charges, and gives any maximum of the density on a bond between two like atoms of a non-metal or metalloid to those atoms.", "Electrons between the atoms, as in an electride, count as an atom's unless the density has a maximum there."], "values": {"mean_charges_e": {"Sr": 1.29, "Mg": 1.27, "Ag": -1.81, "Zn": -0.23}, "mean_basin_volumes_Å3": {"Sr": 23.5, "Mg": 9.6, "Ag": 42.4, "Zn": 21.1}}, "structure": {"cell": {"a": 6.444, "b": 15.305, "c": 6.594}, "sites": [["Sr", "8j", 0.242, 0.3323, 0], ["Mg", "4a", 0, 0, 0.25], ["Ag", "8j", 0.2401, 0.6, 0], ["Zn", "4b", 0.5, 0, 0.25]], "relaxed_in": "r²SCAN", "starting_structure": "a calculated one from the Alexandria database"}, "ground_state": {"method": "r²SCAN", "program": "our DFT code", "energy_above_hull_meV_per_atom": 48, "magnetic_order": "none"}, "run_times": {"this_property": ["Our DFT code, r²SCAN single point with Bader charges (12 atoms, 256 k-points): 44 s on 4 vCPUs (AMD EPYC)."]}}